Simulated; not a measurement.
{"title": "Selective deposition: binding and first reactions of MoOF₄ [tetrafluorooxomolybdenum] on bare Mo(110)", "notation": "A star marks what is bound to the surface.", "series": [{"series": "Selective deposition: MoOF₄ [tetrafluorooxomolybdenum] on each surface", "what_changes": "the surface"}, {"series": "Selective deposition: each precursor on bare Mo(110)", "what_changes": "the precursor"}], "method": {"slab": "The slab was cut from the bulk crystal, with 4 atomic layers. The lowest 2 are held at the bulk's places. For this record DFT relaxed all but the 32 held atoms of the slab's 64 (Mo₆₄), in a periodic cell of 10.89 by 10.89 Å at 109° (1.12 nm²) that is 25 Å high.", "dft": "Plane-wave PAW DFT, with a cutoff of 570 eV (around which the plane waves fade out), a 3×3 mesh of k-points centred on Γ, Gaussian smearing of 0.2 eV and a dipole correction. Each gas is one molecule in a box, at the same cutoff. Structures were converged on r²SCAN+rVV10's own forces, to 0.03 eV/Å unless a doubt says otherwise, by our optimiser, in which a learned potential only chooses the next point. Each energy is then a single point with a search for lower electronic states, magnetic ones included. The values in optB88-vdW, rev-vdW-DF2 and RPBE are such single points on r²SCAN+rVV10's structures, and not those methods' own minima or saddles. RPBE has no dispersion term, so can put a state that dispersion binds, as it does a large adsorbed molecule, far too high.", "search_for_poses": "Poses of the whole molecule were proposed by the learned potential PET-MAD-S 1.6.0 and another learned potential, from 208 starts and by brief heating. DFT relaxed 9 of the lowest. The bound state is the lowest that stayed whole, of those and of the reactions' own starts, and a lower one may exist.", "search_for_reactions": "The sorts of reaction were chosen by rule, from the molecule's groups and the face's sites. Each was searched with the potential PET-MAD (PET-MAD-S 1.6, learned from r²SCAN without spin), with D3(BJ) added, from many docked starts at a few sites of each kind and from the lowest poses, by climbing from half-made bonds and by driving them. DFT followed the likeliest paths of the likeliest sorts, going by their tops and by how firmly their products are held. A product is its own path's, and a lower one may lie at another site. A saddle has a negative curvature in DFT, and was followed down on both sides. No barrier was searched for between the gas, the bound state and a path's own start. A lower path, or another reaction altogether, may exist.", "warnings": "The optimiser's points go through the program's interface for dynamics, which can warn of a trajectory's energy whenever the search jumps to an unrelated structure. A real change of electronic state at a given structure shows against its single point, and is then listed as a doubt.", "states": "All of these are r²SCAN+rVV10's, unless a key names another method. An atom's number is its place in the cell, and a bonded neighbour is any atom within about 1.3 times the sum of the covalent radii, which at a saddle can be a mere contact. Energies count from the surface before the step, with any arriving gas far away. An imaginary wavenumber is from DFT's curvature along a direction that the optimiser's model gave, so its size is a lower limit. Atoms' moments are Hirshfeld's. The dipole is the whole cell's, and is positive where its positive end is on top. Positions are those of the molecule and the atoms that hold it, with the vacuum along +z."}, "known_errors": ["This method's transition states missed our check against measurements: r²SCAN+rVV10 put 18 of 19, mostly of small molecules on silicon and metals, lower against the gas than experiments do, and was off by 0.38 eV on average (76% of their mean size, or 3.7 decades in a rate at 250 °C), and rev-vdW-DF2 by 0.30 eV (59%). A second check judged r²SCAN+rVV10's mean errors by pass marks that we fixed beforehand. Its measurements are mostly of small molecules, and its desorptions mostly of weakly bound ones, near 200 K. The 55 free-energy barriers to desorption from metals were 22% off, mostly too high, which passes, but is no better than guessing one value for all (rev-vdW-DF2 was 30% off, mostly too low, and misses). Without Au and Ag r²SCAN+rVV10's error is 32%, which would miss. The 31 on bare oxides and graphite were 18% off, which passes (rev-vdW-DF2 was 29% off, and misses). The 20 prefactors of desorption were 1.5 decades off, mostly too high, which only just passes, but is no better than guessing one value for all. The 16 free-energy barriers to a first reaction on metals were 26% off, mostly too low, which misses (rev-vdW-DF2 was 26% off, mostly too low, and misses). The 14 free-energy barriers to a layer's decomposition on metals were 51% off, mostly too high, which misses, and is no better than guessing one value for all (rev-vdW-DF2 was 50% off, and misses). The worst was four times too high, in a perfect layer that left its fragments no free site, and 3 more layers gave no value. The 10 chances that a precursor reacts at a collision were 4.2 decades off, too high in 8, which misses, and is no better than guessing one value for all (rev-vdW-DF2 was 4.0 decades off, too high in 8, and misses). About half of those references are our estimates from the dose that saturates a face, whereas the calculation is for its best site. The 12 chances that H₂ or CH₄ reacts at a collision with a metal were 1.6 decades off, too high in 12, which passes (rev-vdW-DF2 was 1.0 decades off, too high in 10, and passes). The 43 full layers' densities were 27% off, which misses. On metals the outcome was right for 42 of 43 molecules that react on heating, and 18 of 27 that leave whole, which misses. Another 5 of its slowest cases hadn't ended. No rate was checked for a precursor of Mo, Ru or Hf, on a native oxide, or for any precursor on a layer.", "In r²SCAN+rVV10, 39 bound states moved by 0.02 eV on average (1% of the binding), and by 0.2 eV at most. The tops of 34 fastest reactions moved by 0.11 eV (11% of the barrier): four were lower by 0.1 to 0.5 eV, and three were higher, the worst by 0.8 and 1.2 eV. Once a slower reaction's top fell by 0.5 eV, which made it the fastest. Both searches share their potentials and their rules for sites, so they can miss the same path.", "Outside the rates, energies are electronic ones, extrapolated to no smearing, with no zero-point, thermal or entropy terms and no spin–orbit coupling. They hold for this slab and coverage, and the slab's size wasn't varied for this case.", "The face is one ideal slab, without steps, defects or impurities other than any that its description names, and it carries one such molecule in each cell.", "These are calculated steps on ideal slabs, and no forecast of whether or where a film grows, even where the methods agree. A rule that we built on such steps called 22 of 50 published cases of selective deposition rightly (44%), where always saying “no selectivity” gets 25."], "binding": {"relaxed_poses_above_the_lowest_in_r²SCAN+rVV10_eV": "0.00 (it reacted), 0.13 (it reacted), 0.15 (it reacted), 0.16 (it reacted), 0.24 (it reacted), 0.54 (it reacted), 0.54 (it reacted), 0.54 (it reacted), 0.59 (it reacted). These are the relaxations' own energies, before any search for a lower magnetic state."}, "reactions": [{"sort": "scission of its Mo–F bond", "equation": "MoOF₄ → MoOF₃* + F*", "reacting_bonds": {"where_the_path's_search_began": "with the molecule's Mo brought to a Mo atom bonded to ten Mo, and its F to a Mo atom bonded to ten Mo", "bonds_to_break": ["Mo65–F70"], "pairs_that_the_search_drew_together": ["Mo65–Mo57", "F70–Mo58"]}, "outcome": "No barrier was found along this path. DFT followed it downhill to the reacted state. It starts 0.54 eV below the reactants apart, with the gas's nearest atom 3.3 Å from one of the surface's. The product has a lower form, which a learned potential found and DFT relaxed, and the way to it wasn't calculated. The reaction energy is that form's.", "values": [{"quantity": "reaction energy with all the products on the surface, from the reactants apart", "eV": {"r²SCAN+rVV10": -4.78, "optB88-vdW": -4.32, "rev-vdW-DF2": -4.22, "RPBE": -2.79}, "agreement": "The slab's 3 methods with dispersion agree on the sign, and span 0.56 eV, or 12% of r²SCAN+rVV10's value. RPBE, without dispersion, has the same sign as r²SCAN+rVV10."}], "states": [{"state": "the path's start", "is": "no minimum, but the point from which DFT's free relaxation began, as the potential's search placed it", "energy_eV": -0.54, "lengths_Å": {"Mo65–F70": 1.86, "Mo65–Mo57": 4.73, "F70–Mo58": 4.74}}, {"state": "the path's end", "is": "a minimum", "energy_eV": -4.6, "lengths_Å": {"Mo65–F70": 3.31, "Mo65–Mo57": 2.78, "F70–Mo58": 3.77}, "bonded_neighbours_Å": {"Mo57": "O66 1.98, 11 Mo at 2.69 to 3.23", "Mo58": "F68 2.15, 11 Mo at 2.68 to 3.20", "Mo65": "O66 1.82, F67 1.87, F69 2.03, F68 2.05, Mo62 2.58, Mo57 2.78, Mo61 2.88, Mo58 3.15", "F70": "Mo63 2.11, Mo51 2.22, Mo62 2.33"}, "bader_charges_e": {"Mo57": 0.38, "Mo58": 0.32, "Mo65": 1.7, "F70": -0.73, "sum over the atoms from the gas": -2.06}, "work_function_eV": 5.19, "dipole_e_Å": -0.22, "other_bonds_since_the_reactants": "Mo51–F70, Mo57–O66, Mo58–Mo65, Mo58–F68, Mo61–Mo65, Mo61–F69, Mo62–Mo65, Mo62–F70 and 1 more formed"}, {"state": "the settled product", "bonded_neighbours_Å": {"Mo57": "O66 1.97, 11 Mo at 2.69 to 3.21", "Mo58": "F68 2.15, 11 Mo at 2.69 to 3.20", "Mo65": "O66 1.83, F67 1.87, F69 2.03, F68 2.03, Mo62 2.55, Mo57 2.83, Mo58 3.03, Mo61 3.03", "F70": "Mo56 2.13, Mo53 2.28, Mo52 2.29"}, "bader_charges_e": {"Mo57": 0.39, "Mo58": 0.33, "Mo65": 1.68, "F70": -0.74}, "work_function_eV": 5.21, "dipole_e_Å": -0.24}], "positions_Å": {"the settled product": "Mo52 -6.40 2.58 12.62; Mo53 -4.59 5.16 12.60; Mo56 -3.59 2.49 12.58; Mo57 -1.85 5.09 12.63; Mo58 -2.73 7.75 12.71; Mo61 0.94 5.15 12.74; Mo65 -0.78 6.64 14.75; O66 -1.85 5.16 14.60; F67 -0.02 7.71 16.08; F68 -2.50 7.71 14.85; F69 0.80 5.35 14.87; F70 -4.81 3.42 14.06"}}, {"sort": "scission of its Mo–O bond", "equation": "MoOF₄ → MoF₄* + O*", "reacting_bonds": {"where_the_path's_search_began": "with only the ligand brought to a Mo atom bonded to ten Mo", "bonds_to_break": ["Mo65–O66"], "pairs_that_the_search_drew_together": ["O66–Mo61"]}, "outcome": "One saddle was found on the path.", "values": [{"quantity": "energy of the highest saddle, from the reactants apart", "eV": {"r²SCAN+rVV10": -4.09, "optB88-vdW": -3.56, "rev-vdW-DF2": -3.48, "RPBE": -1.87}, "agreement": "The slab's 3 methods with dispersion agree on the sign, and span 0.61 eV, or 15% of r²SCAN+rVV10's value. RPBE, without dispersion, has the same sign as r²SCAN+rVV10."}, {"quantity": "largest rise to a saddle on the path itself", "definition": "The energy of the saddle less that of the path's start.", "eV": {"r²SCAN+rVV10": 0.07, "optB88-vdW": 0.06, "rev-vdW-DF2": 0.06, "RPBE": 0.0}, "agreement": "The slab's 3 methods with dispersion span 0.01 eV, or 14% of r²SCAN+rVV10's value."}, {"quantity": "reaction energy with all the products on the surface, from the reactants apart", "eV": {"r²SCAN+rVV10": -5.01, "optB88-vdW": -4.41, "rev-vdW-DF2": -4.33, "RPBE": -2.66}, "agreement": "The slab's 3 methods with dispersion agree on the sign, and span 0.68 eV, or 14% of r²SCAN+rVV10's value. RPBE, without dispersion, has the same sign as r²SCAN+rVV10."}], "notes": ["In the potential, 1 of the 21 paths that were found reached the product with no saddle."], "states": [{"state": "the saddle", "is": "a saddle", "energy_eV": -4.09, "lengths_Å": {"Mo65–O66": 2.59, "O66–Mo61": 2.11}, "imaginary_wavenumber_per_cm": 88, "bonded_neighbours_Å": {"Mo61": "O66 2.11, F68 2.21, 11 Mo at 2.59 to 3.27", "Mo65": "F67 1.88, F69 1.98, F68 2.01, F70 2.03, Mo61 2.59, Mo50 2.63, Mo49 2.96, Mo62 3.13", "O66": "Mo57 2.02, Mo62 2.07, Mo61 2.11"}, "bader_charges_e": {"Mo61": 0.48, "Mo65": 1.59, "O66": -1.12, "sum over the atoms from the gas": -2.25}, "work_function_eV": 4.9, "dipole_e_Å": -0.05, "other_bonds_since_the_reactants": "Mo49–Mo65, Mo49–F69, Mo50–Mo65, Mo50–F70, Mo57–O66, Mo61–F68, Mo62–Mo65 and Mo62–O66 formed"}, {"state": "the path's end", "is": "a minimum", "energy_eV": -5.01, "lengths_Å": {"Mo65–O66": 3.59, "O66–Mo61": 3.2}, "bonded_neighbours_Å": {"Mo61": "F68 2.17, 11 Mo at 2.60 to 3.34", "Mo65": "F67 1.97, F69 2.00, F68 2.00, F70 2.01, Mo50 2.56, Mo61 2.60, Mo49 2.87, Mo62 2.94", "O66": "Mo58 1.99, Mo57 2.00, Mo62 2.09"}, "bader_charges_e": {"Mo61": 0.3, "Mo65": 1.38, "O66": -1.1, "sum over the atoms from the gas": -2.53}, "moments_muB": {"cell": 0.74, "Mo61": -0.05, "Mo65": 0.63, "O66": 0.0}, "work_function_eV": 4.77, "dipole_e_Å": 0.03, "other_bonds_since_the_reactants": "Mo49–Mo65, Mo49–F69, Mo50–Mo65, Mo50–F70, Mo57–O66, Mo58–O66, Mo61–Mo65, Mo61–F68 and 3 more formed"}]}], "rates": {"about": "Rates are by transition-state theory, from each named method's energies on r²SCAN+rVV10's structures, with a value for each temperature. The spread is the range of the methods' logarithms. rev-vdW-DF2 and optB88-vdW are close kin, so their agreement shows little. Gases are ideal, with their translation, rigid rotation, symmetry number and spin. Calculated vibrations are r²SCAN+rVV10's harmonic ones, of the whole molecule and of the surface's light atoms that it engages. A small imaginary one counts as real, and any under 50 cm⁻¹ is raised to that. Estimated vibrations come from a rule of ours, which turns a gas's rigid motions into soft vibrations and is fitted to calculated ones, so their prefactors are only typical ones. On 919 calculated states, most of them outside that fit, it misses the free energy's thermal part by 12% on average (about 13-fold in a rate at 280 °C), and by far more with bulky ligands, so it's shifted to match a like calculated state where there is one. Every site is taken to cover 0.2 nm², to match the calculated one, to ignore its neighbours and to trap each molecule that strikes it while it's empty. Desorption follows from that by detailed balance. “At once” marks a constant over kT/h, about 10¹³ s⁻¹, where this theory fails and no spread is given. A reaction's rate is how fast an unreacted site is converted for good, if that were its only reaction. A product can fall back until its by-product leaves, or until a further step uses it up, which is assumed to take a second. Only the time that a site spends unreacted is counted, so a rate can exceed that step's. The rate includes the wait for a molecule, so it can't exceed the collisions, and methods that all reach that limit may still differ on the barrier. Tunnelling, other conformers and a weakly bound molecule's free gliding are left out, so the spread isn't the whole error. These are single steps on an ideal face, and not rates of growth.", "celsius": [150, 250, 350, 450], "gas_pressure_Pa": 10, "log10_collisions_with_a_site_per_second": [4.3, 4.2, 4.2, 4.2], "reactions": [{"equation": "MoOF₄ → MoOF₃* + F*", "note": "No barrier was found on the path to its product, so its rate is an upper limit.", "vibrations": "calculated", "log10_chance_that_a_colliding_molecule_reacts_before_it_leaves": {"r²SCAN+rVV10": [0.0, 0.0, 0.0, 0.0], "rev-vdW-DF2": [0.0, 0.0, 0.0, 0.0], "optB88-vdW": [0.0, 0.0, 0.0, 0.0], "spread": [0.0, 0.0, 0.0, 0.0]}, "log10_rate_per_site_per_second_if_it_were_the_only_reaction": {"r²SCAN+rVV10": [4.3, 4.2, 4.2, 4.2], "rev-vdW-DF2": [4.3, 4.2, 4.2, 4.2], "optB88-vdW": [4.3, 4.2, 4.2, 4.2], "spread": [0.0, 0.0, 0.0, 0.0]}}, {"equation": "MoOF₄ → MoF₄* + O*", "vibrations": "estimated", "log10_rate_per_site_per_second_if_it_were_the_only_reaction": {"r²SCAN+rVV10": [4.3, 4.2, 4.2, 4.2], "rev-vdW-DF2": [4.3, 4.2, 4.2, 4.2], "optB88-vdW": [4.3, 4.2, 4.2, 4.2], "spread": [0.0, 0.0, 0.0, 0.0]}}]}, "run_times": ["placing of the adsorbate's starts, by geometry alone: 3 s on 4 vCPUs (AMD EPYC).", "relaxations with a learned potential, and not DFT, 2 runs (70 atoms): 4 to 16 s each on one shared H100.", "anneals by molecular dynamics, and relaxations with a learned potential, and not DFT, 3 runs (70 atoms): 42 to 80 s each on one shared H100.", "search for poses with the learned potential PET-MAD-S 1.6.0 and D3 (70 atoms): 663 s on 16 vCPUs (AMD EPYC).", "r²SCAN+rVV10 relaxation, with the learned potential PET-MAD choosing the steps, 11 runs (64 to 70 atoms): 108 to 1,253 s each on 16 vCPUs (AMD EPYC, Intel Xeon).", "r²SCAN+rVV10 single point, with a search for lower electronic states, 7 runs (64 to 70 atoms): 634 to 1,326 s each on 16 vCPUs (AMD EPYC, Intel Xeon).", "r²SCAN+rVV10 relaxation of a molecule in the DFT code, with the learned potential PET-MAD choosing the steps (6 atoms): 30 s on 8 vCPUs (AMD EPYC).", "r²SCAN+rVV10 single point of a molecule in the DFT code, with a search for lower electronic states (6 atoms): 47 s on 8 vCPUs (AMD EPYC).", "search for the step's paths with the learned potential PET-MAD and D3(BJ), 2 runs (70 atoms): 1,086 to 3,887 s each on 16 vCPUs (AMD EPYC).", "r²SCAN+rVV10 search for saddles and their ends in the DFT code, with the learned potential PET-MAD choosing the steps, 2 runs (70 atoms): 7,091 to 14,466 s each on 16 vCPUs (AMD EPYC, Intel Xeon).", "rev-vdW-DF2 single point, with a search for lower electronic states, 3 runs (64 to 70 atoms): 452 to 1,035 s each on 16 vCPUs (AMD EPYC, Intel Xeon).", "optB88-vdW single point, with a search for lower electronic states, 3 runs (64 to 70 atoms): 630 to 1,248 s each on 16 vCPUs (AMD EPYC, Intel Xeon).", "RPBE single point, with a search for lower electronic states, 3 runs (64 to 70 atoms): 477 to 1,201 s each on 16 vCPUs (AMD EPYC, Intel Xeon).", "rev-vdW-DF2 single point of a molecule in the DFT code, with a search for lower electronic states (6 atoms): 29 s on 8 vCPUs (AMD EPYC).", "optB88-vdW single point of a molecule in the DFT code, with a search for lower electronic states (6 atoms): 25 s on 8 vCPUs (AMD EPYC).", "RPBE single point of a molecule in the DFT code, with a search for lower electronic states (6 atoms): 22 s on 8 vCPUs (Intel Xeon).", "rev-vdW-DF2 single points on 3 structures in the DFT code, with a search for lower electronic states (70 atoms): 829 s on 32 vCPUs (Intel Xeon).", "optB88-vdW single points on 3 structures in the DFT code, with a search for lower electronic states (70 atoms): 1,650 s on 32 vCPUs (Intel Xeon).", "RPBE single points on 3 structures in the DFT code, with a search for lower electronic states (70 atoms): 2,356 s on 32 vCPUs (Intel Xeon).", "r²SCAN+rVV10 force constants by finite differences in the DFT code (70 atoms): 2,474 s on 16 vCPUs (Intel Xeon).", "r²SCAN+rVV10 force constants by finite differences in the DFT code (6 atoms): 301 s on 8 vCPUs (Intel Xeon)."]}